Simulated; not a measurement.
{"film": "amorphous Ga–Zn oxide (Ga:Zn = 2:1)", "defect": "one added H", "method": "Plane-wave PAW DFT in VASP 6.6.1, with the potentials In_d, Ga_d_GW, Zn, O and H, at 450 eV, in a periodic amorphous cell of about 72 metal atoms, made self-consistent at the one k-point (¼, ¼, ¼). Each run begins with a rough one in PBEsol, which in a charged cell gives a BRMIX warning, as it starts from neutral atoms. Every run is a single point at a structure that r²SCAN relaxed in our DFT code, in a cell that a learned potential had quenched. A defect's structure is a minimum from a search about one site. It needn't be the lowest there, nor its charge the stable one. The cell has one defect for about 100 O, and a uniform background cancels any charge. Its O are matched to the perfect film's by the least movement, which also names any vacant site, and a distance from the defect is from the nearest of that site and its H. r²SCAN and LAK are meta-GGAs, and HSE06 is a screened hybrid. A shift is a core electron's binding energy, as XPS sees it, less its element's mean in the perfect cell. An initial-state shift has no hole, and is that of the depth of r²SCAN's 1s level, for the metals too. A shift with the hole comes from the cost in total energy of taking an electron from one atom's O 1s, In 3d, Ga 2p or Zn 2p shell and out of the cell, while the valence electrons relax, without spin, and the atoms and the other core electrons are held. That cost less the 1s level's depth is set against its mean over eight O, or two atoms of that metal, drawn at random from the perfect cell, and the difference is added to the initial-state shift. A defect's cell is aligned with the perfect one on the levels of the half of the atoms that lie furthest from the defect. The atoms described are any hydroxyl's O, the nearest metal to any H on metal and, where electrons are trapped, the nearby metal or pair of metals whose spheres gain most s electrons in r²SCAN. Beside an H, those must also match the metals that hold the electrons in our DFT code. If that leaves no O or no metal, the most changed one is added, which is that within 4 Å whose 1s level the defect moves most, up or down. In, Ga and Zn count as bonded to O within 2.65, 2.35 and 2.5 Å, and to H within 2.45, 2.2 and 2.25, and H to O within 1.3.", "film's_making": "The film is modelled by 8 cubic, periodic and stoichiometric cells of 168 atoms, with no surface and no hydrogen of their own. A learned potential cooled each from a melt, at 10 K/ps from 1,900 to 700 K, at no pressure. r²SCAN relaxed the cells to zero pressure, though a cube keeps a shear stress of about 1 GPa, and aged them: it put a vacancy (neutral, and +2) or a proton at each O, or a hydride beside each metal atom, relaxed, undid that and relaxed again, and kept any form that was over 0.04 eV lower with no O–O or metal–metal bond. A wider search can still find lower ones. A sputtered or ALD film isn't made so, and its structure may differ.", "known_errors": "An initial-state shift can have the wrong sign beside a defect: in our first 450 or so defects, r²SCAN's hole added 0.4 to 1.0 eV at a hydroxyl, and took 0.3 to 1.0 eV from a metal with trapped electrons, 0.2 ± 0.1 from a hydride's metal and 0.1 ± 0.2 from an O beside a vacancy. Beside a charged defect that was alone, with no free carriers, the shifts would be roughly 0.2 eV higher for each positive charge and lower for each negative one, which can be 100% of them, and that isn't added. The few drawn atoms leave the zero of the shifts with a hole unsure by about 0.04 eV, or 8% of a shift of 0.5 eV. In five defects' cells, a cutoff of 600 eV or four k-points moved r²SCAN's shifts by at most 0.01 eV, or 2% of their mean size. Between gases, such shifts were within about 5% of those of PySCF with all electrons, though each metal had only two or three gases. No larger cell was tried, and no second code has repeated a film.", "lab_check": "Against hydroxyls' measured O 1s shifts in eight crystalline hydroxides and oxyhydroxides, r²SCAN's were 14% (0.16 eV) off on average, mostly too small, which passes our bar of 25%. LAK's and HSE06's were 12% off. In amorphous InGaZnO₄, ZnGa₂O₄ and ZnAl₂O₄, seven separations of O 1s from a metal's line, less the same in that metal's own oxide, were 92% (0.23 eV) off in r²SCAN, which misses that bar, though the sources themselves scatter by 0.1 to 0.3 eV. The shifts of metal–metal bonds in GaSe and InSe had the right sign and were 33% too small, but are too few for a test. No shift at a vacancy or a hydride was checked.", "series": "XPS shifts: added H atoms in amorphous Ga–Zn oxide (Ga:Zn = 2:1)", "cell": {"name": "cell 3, site 167", "atoms_with_no_defect": "Ga48 Zn24 O96", "side_Å": 12.69, "film's_density_g/cm³": 5.08}, "charge": "−1", "hydrogen_is": "a hydroxyl", "atoms_within_4_Å_of_the_defect_or_described_below,_by_their_numbers_in_this_cell,_xyz_in_Å": "H 168: 0.00 0.00 0.00; O 155: 0.31 -0.82 -0.46; O 162: -0.67 1.54 0.26; Ga 22: -0.91 -0.87 -1.92; O 97: 2.21 1.03 -0.53; Zn 61: 0.48 -2.37 0.70; Ga 26: 2.48 0.22 1.10; Zn 68: 0.95 2.45 -0.92; Ga 18: -2.39 1.30 0.91; Ga 14: 0.17 2.36 1.70; O 167: 1.44 1.17 2.31; O 99: 2.22 -1.55 1.58; O 86: -3.12 -0.39 0.73; O 121: -0.34 0.33 -3.29; O 84: -1.19 -2.95 1.32; Ga 5: -3.16 -0.88 -1.06; Ga 32: 2.85 0.08 -2.01; O 134: -0.21 -2.42 -2.70; O 126: -2.29 0.91 2.71; O 120: 1.10 3.58 0.67; O 75: 2.04 -1.16 -3.07", "about_this_form": ["Its H is bonded as at charge +1, and metals nearby trap the two further electrons. Except in Ga-rich films with no In, such forms nearly always lie over their site's form at +1 in HSE06, even with the Fermi level at the conduction edge."], "atoms": [{"line": "O 1s of atom 155", "is": "a hydroxyl's O", "neighbours_(and_how_many_O_each_metal_has)": "Ga at 1.90 Å (3 O), Zn at 1.95 Å (4 O); H at 0.988 Å", "from_the_defect_Å": 0.99, "in_the_perfect_film": "Ga at 1.80 Å (4 O), Zn at 1.91 Å (4 O), Ga at 1.99 Å (5 O)", "moved_from_there_Å": 0.48, "initial-state_shift_in_r²SCAN_eV": 0.05, "of_which_the_change_from_the_perfect_film_eV": 0.62, "shift_with_the_hole_eV": {"r²SCAN": 0.51, "LAK": 0.6, "HSE06": 0.49}}, {"line": "Ga 2p of atom 22", "is": "a metal with a share of the trapped electrons", "neighbours": "O at 1.87, 1.90 and 1.91 Å; nearest metal Ga at 2.41 Å", "from_the_defect_Å": 2.29, "in_the_perfect_film": "O at 1.80, 1.84, 1.84 and 1.91 Å; nearest metal Ga at 3.02 Å", "moved_from_there_Å": 1.11, "s_electrons_gained_in_r²SCAN": 0.12, "initial-state_shift_in_r²SCAN_eV": -0.28, "of_which_the_change_from_the_perfect_film_eV": -0.23, "shift_with_the_hole_eV": {"r²SCAN": -0.64, "LAK": -0.67, "HSE06": -0.71}}, {"line": "Ga 2p of atom 5", "is": "a metal with a share of the trapped electrons", "neighbours": "O at 1.85, 1.86 and 1.86 Å; nearest metal Ga at 2.41 Å", "from_the_defect_Å": 3.45, "in_the_perfect_film": "O at 1.80, 1.81, 1.81 and 1.89 Å; nearest metal Ga at 2.99 Å", "moved_from_there_Å": 1.26, "s_electrons_gained_in_r²SCAN": 0.07, "initial-state_shift_in_r²SCAN_eV": -0.46, "of_which_the_change_from_the_perfect_film_eV": -0.45, "shift_with_the_hole_eV": {"r²SCAN": -0.83, "LAK": -0.89, "HSE06": -0.91}}], "other_atoms_within_4_Å": {"columns": "the atom (and its neighbours), its distance from the defect in Å, its initial-state shift in r²SCAN, and the change in that from the perfect film, in eV", "rows": ["O 162 (Ga2Zn) 1.70 0.00 0.29", "O 97 (Ga2Zn) 2.49 0.09 0.30", "Zn 61 (4 O) 2.52 -0.04 0.29", "Ga 26 (4 O, was 5 O) 2.72 0.17 0.35", "Zn 68 (4 O) 2.78 0.43 0.26", "Ga 18 (4 O) 2.86 -0.33 -0.11", "Ga 14 (4 O) 2.91 0.03 0.17", "O 167 (Ga3) 2.96 0.62 0.37", "O 99 (Ga2Zn) 3.13 0.22 0.59", "O 86 (Ga3) 3.22 -0.40 -0.47", "O 121 (Ga3) 3.32 0.12 -0.10", "O 84 (Zn3) 3.44 -1.01 0.09", "Ga 32 (4 O) 3.49 -0.30 -0.19", "O 134 (Ga2Zn) 3.63 -0.37 -0.27", "O 126 (Ga3) 3.66 -0.71 -0.20", "O 120 (Ga2Zn) 3.81 -0.08 0.19", "O 75 (Ga2Zn, was Ga3) 3.86 -0.30 -0.77"]}, "initial-state_shifts_in_r²SCAN_of_the_cell's_95_O_other_than_a_hydroxyl's": {"mean_change_from_the_perfect_film_of_the_11_within_4_Å_eV": 0.0, "greatest_eV": {"here": 0.9, "at_the_same_sites_in_the_perfect_film": 1.08}, "number_over_+0.8_eV": {"here": 1, "at_the_same_sites_in_the_perfect_film": 4}}, "rough_addition_to_the_shifts_beside_the_defect_if_it_were_alone,_with_no_background_or_free_carriers,_as_a_point_charge_in_the_film's_calculated_static_permittivity_eV": -0.26, "mean_seconds_for_one_hole_on_16_vCPUs,_with_the_last_two_starting_from_r²SCAN's_orbitals": {"the start in PBEsol": 350, "r²SCAN": 347, "LAK": 355, "HSE06": 2950}, "run_times": ["r²SCAN ground state, with core levels and field gradients, in VASP, 2 runs (168 to 169 atoms): 376 to 660 s each on 16 vCPUs (Intel Xeon).", "single points with a core hole in r²SCAN, then LAK, then HSE06, in VASP, 3 runs (169 atoms): 3,233 to 4,627 s each on 16 vCPUs (AMD EPYC, Intel Xeon).", "LAK ground state, with core levels and field gradients, in VASP (169 atoms): 520 s on 16 vCPUs (Intel Xeon).", "HSE06 ground state, with core levels and field gradients, in VASP (169 atoms): 3,142 s on 16 vCPUs (AMD EPYC)."]}